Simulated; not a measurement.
{"formula": "Ce7Ni3", "space_group": "P6_3mc", "property": "a calculation that gave no result", "of": "relaxed structure and ground state", "method": {"name": "LAK", "program": "VASP 6.6.1", "in_general": "The crystal is relaxed with density functional theory in VASP, a plane-wave PAW code, using LAK, a meta-GGA functional, with spin. DFT starts from a learned potential's guess (PET-MAD or PET-OMat) where that lies near the starting structure, and from the starting structure too where the guess goes far. A few collinear magnetic orders are tried wherever a moment survives, and the relaxation keeps the starting symmetry unless such an order lowers it. All this is at 0 K, for perfectly ordered crystals, without zero-point energy, spin–orbit coupling, a Hubbard U or long-range dispersion forces. VASP gives the energies, forces and stresses, and our own optimiser moves the atoms and the cell, with the stress corrected for the finite cutoff."}, "notes": ["Its times may leave out other runs that it had begun."], "structure": {"relaxed_in": null, "starting_structure": "a measured one from the Crystallography Open Database", "before_relaxation": {"space_group": "P6_3mc", "cell": {"a": 9.92, "c": 6.33}, "sites": [["Ce", "2b", "1/3", "2/3", 0], ["Ce", "6c", 0.125, 0.875, 0.2112], ["Ce", "6c", 0.4609, 0.5391, 0.5123], ["Ni", "6c", 0.1882, 0.8118, 0.7608]]}}, "notes_on_the_results": {"notes": ["It was stopped before it finished."]}, "run_times": {"this_calculation": ["VASP, LAK single point, unfinished, 2 runs (20 atoms, 12 k-points, spin-polarised, light settings): 6.0 h each on 4 vCPUs (AMD EPYC)."]}}